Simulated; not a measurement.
{"formula": "Li2CaMg10", "space_group": "Fmmm", "property": "orbital make-up of the electronic states", "method": {"name": "r²SCAN, with Löwdin's projections of the states", "program": "our DFT code", "known_error": "In our tests on 61 crystals, our DFT code and VASP agreed within 0.05 eV on a centre and 1 point on a share nine times in ten, but another choice of orbitals often changes a share by 10 to 60% of itself, and typically moves a centre by 0.1 eV, or by 0.3 for an early metal's d and 0.7 for a metal's p."}, "notes": ["Our DFT code projects the states on free atoms' orbitals, made orthogonal by Löwdin's method, and our own script averages over energy, so counts and shares are approximate.", "Densities of states are of both spins, and are converged to about 5%, except beside narrow peaks and in dips. Those at the Fermi level are averaged over about 0.1 eV, so beside a steep edge they take in its tail.", "The empty d shell of Ca is projected on for the shares, and not for the counts.", "The d shell of Ca is wide enough to take in part of the neighbours' states, so its weight at the Fermi level can be too high."], "caution": "Some of these results are doubtful; see the notes after them.", "values": {"states_at_the_fermi_level_per_eV_per_atom": 0.58, "mean_states_per_eV_per_atom_in_ranges_from_the_fermi_level": {"−1.5 to 0 eV": 0.43, "−0.3 to 0 eV": 0.46, "0 to 0.3 eV": 0.46, "0 to 1.5 eV": 0.39}, "shares_at_the_fermi_level_percent": {"Ca 3d": 18, "the rest": 82}, "states_at_the_fermi_level_per_eV_per_atom_of_its_element": {"Ca 3d": 1.34}}, "structure": {"cell": {"a": 5.77, "b": 14.436, "c": 14.736}, "sites": [["Li", "8d", 0.25, 0, 0.25], ["Ca", "4a", 0, 0, 0], ["Mg", "8e", 0.25, 0.25, 0], ["Mg", "16m", 0, 0.1056, 0.3892], ["Mg", "16m", 0, 0.175, 0.1778]], "relaxed_in": "r²SCAN", "starting_structure": "a calculated one from the Alexandria database"}, "ground_state": {"method": "r²SCAN", "program": "our DFT code", "energy_above_hull_meV_per_atom": 27, "magnetic_order": "none"}, "notes_on_the_results": {"notes": ["This analysis names no shell of its elements.", "Within 1.5 eV of the Fermi level the density of states, per eV and atom and averaged over about 0.1 eV, is highest (0.58) at the Fermi level. Within 1.5 eV of the Fermi level it is lowest (0.32) at +0.90 eV.", "The rest of the states lies in shells that aren't named, such as most elements' outer s, or in no orbital, as between the atoms. At the Fermi level it is so large that the named shells are a poor description. Most metals' empty p shells aren't projected on, so their neighbours' counts and shares take in part of that weight."]}, "run_times": {"this_property": ["Our DFT code, r²SCAN single point with density of states (13 atoms, 7×7×7 k-mesh, 13×13×13 k-mesh for the density of states): 59 s on 16 vCPUs (Intel Xeon)."]}}